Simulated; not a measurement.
{"film": "amorphous In–Ga–Zn oxide (In:Ga:Zn = 2:1:3)", "defect": "one added H", "method": "Plane-wave PAW DFT in VASP 6.6.1, with the potentials In_d, Ga_d_GW, Zn, O and H, at 450 eV, in a periodic amorphous cell of about 72 metal atoms, made self-consistent at the one k-point (¼, ¼, ¼). Each run begins with a rough one in PBEsol, which in a charged cell gives a BRMIX warning, as it starts from neutral atoms. Every run is a single point at a structure that r²SCAN relaxed in our DFT code, in a cell that a learned potential had quenched. A defect's structure is a minimum from a search about one site. It needn't be the lowest there, nor its charge the stable one. The cell has one defect for about 100 O, and a uniform background cancels any charge. Its O are matched to the perfect film's by the least movement, which also names any vacant site, and a distance from the defect is from the nearest of that site and its H. r²SCAN and LAK are meta-GGAs, and HSE06 is a screened hybrid. A shift is a core electron's binding energy, as XPS sees it, less its element's mean in the perfect cell. An initial-state shift has no hole, and is that of the depth of r²SCAN's 1s level, for the metals too. A shift with the hole comes from the cost in total energy of taking an electron from one atom's O 1s, In 3d, Ga 2p or Zn 2p shell and out of the cell, while the valence electrons relax, without spin, and the atoms and the other core electrons are held. That cost less the 1s level's depth is set against its mean over eight O, or two atoms of that metal, drawn at random from the perfect cell, and the difference is added to the initial-state shift. A defect's cell is aligned with the perfect one on the levels of the half of the atoms that lie furthest from the defect. The atoms described are any hydroxyl's O, the nearest metal to any H on metal and, where electrons are trapped, the nearby metal or pair of metals whose spheres gain most s electrons in r²SCAN. Beside an H, those must also match the metals that hold the electrons in our DFT code. If that leaves no O or no metal, the most changed one is added, which is that within 4 Å whose 1s level the defect moves most, up or down. In, Ga and Zn count as bonded to O within 2.65, 2.35 and 2.5 Å, and to H within 2.45, 2.2 and 2.25, and H to O within 1.3.", "film's_making": "The film is modelled by 7 cubic, periodic and stoichiometric cells of 162 atoms, with no surface and no hydrogen of their own. A learned potential cooled each from a melt, at 10 K/ps from 1,900 to 700 K, at no pressure. 3 more of this film's cells were dropped for beginning to crystallise. r²SCAN relaxed the cells to zero pressure, though a cube keeps a shear stress of about 1 GPa, and aged them: it put a vacancy (neutral, and +2) or a proton at each O, or a hydride beside each metal atom, relaxed, undid that and relaxed again, and kept any form that was over 0.04 eV lower with no O–O or metal–metal bond. A wider search can still find lower ones. A sputtered or ALD film isn't made so, and its structure may differ.", "known_errors": "An initial-state shift can have the wrong sign beside a defect: in our first 450 or so defects, r²SCAN's hole added 0.4 to 1.0 eV at a hydroxyl, and took 0.3 to 1.0 eV from a metal with trapped electrons, 0.2 ± 0.1 from a hydride's metal and 0.1 ± 0.2 from an O beside a vacancy. Beside a charged defect that was alone, with no free carriers, the shifts would be roughly 0.2 eV higher for each positive charge and lower for each negative one, which can be 100% of them, and that isn't added. The few drawn atoms leave the zero of the shifts with a hole unsure by about 0.04 eV, or 8% of a shift of 0.5 eV. In five defects' cells, a cutoff of 600 eV or four k-points moved r²SCAN's shifts by at most 0.01 eV, or 2% of their mean size. Between gases, such shifts were within about 5% of those of PySCF with all electrons, though each metal had only two or three gases. No larger cell was tried, and no second code has repeated a film.", "lab_check": "Against hydroxyls' measured O 1s shifts in eight crystalline hydroxides and oxyhydroxides, r²SCAN's were 14% (0.16 eV) off on average, mostly too small, which passes our bar of 25%. LAK's and HSE06's were 12% off. In amorphous InGaZnO₄, ZnGa₂O₄ and ZnAl₂O₄, seven separations of O 1s from a metal's line, less the same in that metal's own oxide, were 92% (0.23 eV) off in r²SCAN, which misses that bar, though the sources themselves scatter by 0.1 to 0.3 eV. The shifts of metal–metal bonds in GaSe and InSe had the right sign and were 33% too small, but are too few for a test. No shift at a vacancy or a hydride was checked.", "series": "XPS shifts: added H atoms in amorphous In–Ga–Zn oxide (In:Ga:Zn = 2:1:3)", "cell": {"name": "cell 2, site 155", "atoms_with_no_defect": "In24 Ga12 Zn36 O90", "side_Å": 12.63, "film's_density_g/cm³": 6.06}, "charge": "−1", "hydrogen_is": "a hydroxyl", "atoms_within_4_Å_of_the_defect_or_described_below,_by_their_numbers_in_this_cell,_xyz_in_Å": "H 162: 0.00 0.00 0.00; O 89: 0.79 -0.51 -0.46; O 133: -1.11 0.69 0.49; Zn 60: -2.22 -0.87 0.25; Zn 68: -0.73 2.29 -0.52; In 1: 1.03 0.53 -2.35; In 6: 2.15 -0.08 1.54; O 151: -0.94 -2.25 1.21; In 14: -0.04 -2.61 -0.79; O 142: 1.72 1.95 1.58; O 155: -1.96 -1.82 -1.45; O 140: 0.92 2.50 -1.49; Zn 63: -1.61 1.47 2.15; O 82: -1.13 0.63 -2.92; O 135: 0.94 -0.89 3.04; O 83: 0.47 -1.69 -2.87; Ga 27: -0.90 -1.50 2.99; Ga 30: -1.34 -1.19 -3.09; Zn 59: 2.33 2.85 -0.16; O 88: -2.07 -0.07 3.16; O 153: -2.46 2.61 -1.24; Ga 35: 3.20 -2.10 0.24; O 99: 1.78 -3.43 -0.14; O 115: -0.55 3.76 0.88; Ga 34: 0.60 3.21 2.29", "about_this_form": ["A wider search in r²SCAN has since found a lower form at this site and charge.", "Its H is bonded as at charge +1, and metals nearby trap the two further electrons. Except in Ga-rich films with no In, such forms nearly always lie over their site's form at +1 in HSE06, even with the Fermi level at the conduction edge.", "The film doesn't go back once this defect is undone, so its changes include a lasting rearrangement."], "atoms": [{"line": "O 1s of atom 89", "is": "a hydroxyl's O", "neighbours_(and_how_many_O_each_metal_has)": "In at 2.17 Å (6 O), In at 2.28 Å (6 O), In at 2.46 Å (4 O); H at 1.051 Å", "from_the_defect_Å": 1.05, "in_the_perfect_film": "Ga at 1.82 Å (4 O), In at 2.11 Å (4 O), In at 2.29 Å (6 O)", "moved_from_there_Å": 1.42, "initial-state_shift_in_r²SCAN_eV": 0.24, "of_which_the_change_from_the_perfect_film_eV": -0.24, "shift_with_the_hole_eV": {"r²SCAN": 0.41, "LAK": 0.51, "HSE06": 0.41}}, {"line": "Ga 2p of atom 35", "is": "a metal with a share of the trapped electrons", "neighbours": "O at 1.86, 1.90 and 1.98 Å; nearest metal In at 2.62 Å", "from_the_defect_Å": 3.84, "in_the_perfect_film": "O at 1.82, 1.85, 1.85 and 1.90 Å; nearest metal Zn at 2.90 Å", "moved_from_there_Å": 0.53, "s_electrons_gained_in_r²SCAN": 0.12, "initial-state_shift_in_r²SCAN_eV": 0.37, "of_which_the_change_from_the_perfect_film_eV": 0.03, "shift_with_the_hole_eV": {"r²SCAN": -0.24, "LAK": -0.3, "HSE06": -0.25}}, {"line": "In 3d of atom 6", "is": "a metal with a share of the trapped electrons", "neighbours": "O at 2.08, 2.09, 2.34 and 2.46 Å; nearest metal Ga at 2.62 Å", "from_the_defect_Å": 2.65, "in_the_perfect_film": "O at 2.03, 2.05, 2.11 and 2.20 Å; nearest metal Ga at 3.07 Å", "moved_from_there_Å": 0.37, "s_electrons_gained_in_r²SCAN": 0.1, "initial-state_shift_in_r²SCAN_eV": 0.51, "of_which_the_change_from_the_perfect_film_eV": 0.12, "shift_with_the_hole_eV": {"r²SCAN": 0.01, "LAK": -0.02, "HSE06": -0.02}}], "other_atoms_within_4_Å": {"columns": "the atom (and its neighbours), its distance from the defect in Å, its initial-state shift in r²SCAN, and the change in that from the perfect film, in eV", "rows": ["O 133 (Zn3) 1.40 -0.26 -0.11", "Zn 60 (4 O) 2.40 0.43 -0.10", "Zn 68 (4 O) 2.46 -0.16 -0.03", "In 1 (6 O) 2.62 0.22 -0.21", "O 151 (InGaZn2) 2.72 0.31 -0.17", "In 14 (6 O) 2.73 0.37 0.11", "O 142 (InGaZn) 3.04 0.06 -0.13", "O 155 (InGaZn2) 3.05 0.59 -0.13", "O 140 (In2Zn2) 3.06 0.18 -0.12", "Zn 63 (4 O) 3.06 -0.24 -0.16", "O 82 (In2GaZn) 3.19 0.26 0.11", "O 135 (In2Ga) 3.31 -0.03 -0.16", "O 83 (In3Ga, was In2Ga) 3.36 0.44 0.21", "Ga 27 (5 O, was 4 O) 3.46 0.09 -0.04", "Ga 30 (4 O) 3.57 0.26 0.18", "Zn 59 (4 O) 3.68 -0.25 -0.07", "O 88 (GaZn3) 3.77 -0.02 -0.19", "O 153 (InGaZn2) 3.80 -0.24 -0.21", "O 99 (In2GaZn) 3.87 0.74 -0.04", "O 115 (InGaZn2) 3.90 0.41 0.11", "Ga 34 (4 O) 3.99 0.18 0.03"]}, "initial-state_shifts_in_r²SCAN_of_the_cell's_89_O_other_than_a_hydroxyl's": {"mean_change_from_the_perfect_film_of_the_12_within_4_Å_eV": -0.07, "greatest_eV": {"here": 0.81, "at_the_same_sites_in_the_perfect_film": 0.79}, "number_over_+0.8_eV": {"here": 1, "at_the_same_sites_in_the_perfect_film": 0}}, "rough_addition_to_the_shifts_beside_the_defect_if_it_were_alone,_with_no_background_or_free_carriers,_as_a_point_charge_in_the_film's_calculated_static_permittivity_eV": -0.19, "mean_seconds_for_one_hole_on_16_vCPUs,_with_the_last_two_starting_from_r²SCAN's_orbitals": {"the start in PBEsol": 231, "r²SCAN": 413, "LAK": 514, "HSE06": 3191}, "run_times": ["r²SCAN ground state, with core levels and field gradients, in VASP, 2 runs (162 to 163 atoms): 872 to 1,687 s each on 16 vCPUs (AMD EPYC, Intel Xeon).", "single points with a core hole in r²SCAN, then LAK, then HSE06, in VASP, 3 runs (163 atoms): 2,525 to 5,762 s each on 16 vCPUs (AMD EPYC, Intel Xeon).", "LAK ground state, with core levels and field gradients, in VASP (163 atoms): 751 s on 16 vCPUs (AMD EPYC).", "HSE06 ground state, with core levels and field gradients, in VASP (163 atoms): 2,467 s on 16 vCPUs (Intel Xeon)."]}